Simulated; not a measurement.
{"formula": "Sr2GaBiAs", "space_group": "P2_1/m", "property": "plasma frequency and Fermi velocity", "method": {"name": "r²SCAN+rVV10", "program": "The DFT code and BoltzTraP2 26.3.1", "known_error": "In our tests on 28 metals, its plasma frequencies missed the measured ones by 13% in the median and were mostly too high, most of all in the magnets Fe and FeSn, at 1.7 and 2.6 times the measured."}, "notes": ["BoltzTraP2 interpolated the bands from 480 irreducible k-points. The sums over the Fermi surface are at 300 K, without spin–orbit coupling. The plasma frequency is Drude's, unscreened. All electrons are taken to have one mean free path λ, which isn't calculated. Correlations that make electrons heavier are left out."], "structure": {"cell": {"a": 7.464, "b": 4.524, "c": 9.85, "beta": 106.73}, "sites": [["Sr", "2e", 0.2227, 0.25, 0.4003], ["Sr", "2e", 0.2399, 0.25, 0.9866], ["Ga", "2e", 0.5076, 0.25, 0.7764], ["Bi", "2e", 0.7112, 0.25, 0.3105], ["As", "2e", 0.8371, 0.25, 0.8138]], "relaxed_in": "r²SCAN+rVV10", "starting_structure": "a calculated one from the Alexandria database"}, "values": {"plasma_frequency_eV": 2.34, "rms_fermi_velocity_1e5_m_per_s": 4.14, "resistivity_times_mean_free_path_1e-16_ohm_m2": 38.8, "lowest_plasma_frequency_eV": 0.66, "highest_plasma_frequency_eV": 3.66, "resistivity_times_mean_free_path_along_best_axis_1e-16_ohm_m2": 16.3, "resistivity_times_mean_free_path_along_worst_axis_1e-16_ohm_m2": 431}, "ground_state": {"method": "r²SCAN+rVV10", "program": "dft", "energy_above_hull_meV_per_atom": 97, "magnetic_order": "none"}, "notes_on_the_results": {"notes": ["The plasma frequency is 3.66 eV along b, 1.62 at 4° from a and 0.66 at 4° from the normal to the ab plane, with a root mean square of 2.34. On their own k-mesh, these sums have 0.39 states per eV and atom at the Fermi level.", "The resistivity times λ is 16.3 × 10⁻¹⁶ Ω m² along b, 73.5 at 4° from a and 431 at 4° from the normal to the ab plane, with a harmonic mean of 38.8."]}, "run_times": {"this_property": ["r²SCAN+rVV10 single point with band energies, 5 runs (10 atoms, 144 k-points): from 16 s (bands at 198 k-points) to 27 s (bands at 480 k-points) on 16 vCPUs (AMD EPYC), summing to 1.8 min.", "BoltzTraP2, band interpolation and Boltzmann transport, 3 runs (10 atoms, 3 bands): from 3 s (74 irreducible k-points) to 4 s (480 irreducible k-points) on 4 vCPUs (AMD EPYC), summing to 10 s.", "Together these used 29 vCPU-minutes."]}}